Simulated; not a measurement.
{"formula": "Hf2Pd2InBi", "space_group": "I-42d", "property": "surface energy and band edges", "of": {"face": "(1 0 1)", "termination": "half a plane of Pd, with HfBi at 0.73 Å, Pd at 1.44 Å and HfIn at 2.16 Å beneath it as cut"}, "method": {"name": "r²SCAN on a slab, with HSE06 for the band edges that are marked so", "program": "dft", "known_error": "In our tests on ten faces, ionisation energies were on average 0.4 eV off in HSE06 and 0.8 in r²SCAN, and up to 1.1 and 1.7 too low (MgO), and seven faces' affinities 0.3 and 0.4 eV off on average, and up to 0.9 and 1.2; the surface energy is untested."}, "notes": ["The cut leaves half of one plane on each side, and a face that ends in a whole plane can have very different values.", "The cut breaks 8.8 Hf–Bi (3.19 to 3.28 Å), 8.8 Hf–Pd (2.72 to 2.82 Å), 6.6 Pd–Bi (2.78 Å), 4.4 Hf–In (3.19 Å) and 2.2 Pd–In (2.76 Å) bonds per nm², for the two new faces together.", "The slab is bare and stoichiometric. A learned potential (PET-OMat) chose its cut and starting positions, from which r²SCAN relaxed it, with its middle held. A reconstruction may have been missed.", "The remaining notes are on the crystal's structure and ground state.", "Without spin–orbit coupling, the gap in r²SCAN of a compound of Pb, Bi or Po can be far wider than the real one, as it is in PbTe and Bi₂Te₃."], "structure": {"cell": {"a": 6.383, "c": 12.807}, "sites": [["Hf", "8c", 0, 0, 0.2441], ["Pd", "8d", 0.2478, 0.25, 0.125], ["In", "4a", 0, 0, 0], ["Bi", "4b", 0, 0, 0.5]], "relaxed_in": "r²SCAN", "starting_structure": "a calculated one from the Open Quantum Materials Database", "slab": {"atoms": 72, "thickness_A": 17.1, "surface_cell": {"a": 6.38, "b": 14.31, "gamma": 90.0}}}, "values": {"surface_energy_J_per_m2": 1.52, "ionisation_energy_eV": 4.07, "electron_affinity_eV": 3.68, "ionisation_energy_hse06_eV": 4.09, "electron_affinity_hse06_eV": 3.63, "gap_at_face_eV": 0.38, "tensile_surface_stress_averaged_over_directions_N_per_m": 1.5, "outer_atoms_move_out_from_slab_middle_A": {"Pd": -0.22}}, "ground_state": {"method": "r²SCAN", "program": "dft", "energy_above_hull_meV_per_atom": 0, "magnetic_order": "none"}, "notes_on_the_results": {"notes": ["The values leave out spin–orbit coupling, which takes the crystal's gap from 0.38 to 0.38 eV, and can move both band edges.", "Another cut of this face gives 1.51 J/m², as the mean of its two sides."]}, "run_times": {"this_property": ["The learned potential PET-OMat, first guess at the structure, which DFT may not use (12 atoms): 12 s on 4 vCPUs (AMD EPYC).", "The learned potential PET-OMat, screening and relaxations of candidate slabs, 4 runs (at most 128 atoms): from 20 s (1 face) to 5.8 min (13 faces) on 16 vCPUs, summing to 7.4 min.", "r²SCAN single point, 19 runs: from 30 s (24 atoms, 20 k-points, cell with vacuum) to 6.3 min (60 atoms, 49 k-points, cell with vacuum) on 16 vCPUs (Intel Xeon), summing to 40 min.", "r²SCAN single point, 6 runs: from 79 s (12 atoms, 150 k-points) to 2.3 min (24 atoms, 60 k-points) on 4 vCPUs (Intel Xeon), summing to 10 min.", "r²SCAN relaxation in a fixed cell, 13 runs (cell with vacuum): from 37 s (36 atoms, 9 k-points, 4 steps) to 4.5 min (60 atoms, 25 k-points, 4 steps) on 16 vCPUs (Intel Xeon), summing to 25 min.", "r²SCAN single point with band energies, 2 runs (cell with vacuum): 97 s (36 atoms, 20 k-points, bands at 20 k-points) and 6.7 min (72 atoms, 10 k-points, bands at 14 k-points) on 16 vCPUs (Intel Xeon).", "r²SCAN single point with band energies (12 atoms, 75 k-points, bands at 1 k-point): 24 s on 4 vCPUs (Intel Xeon).", "HSE06 single point with band energies (12 atoms, 75 k-points, bands at 1 k-point): 41 s on 16 vCPUs (Intel Xeon).", "HSE06 single point, 5 runs (cell with vacuum): from 2.7 min (24 atoms, 9 k-points) to 13 min (48 atoms, 6 k-points) on 16 vCPUs (Intel Xeon), summing to 29 min.", "Together these used 30 vCPU-hours.", "These runs were for 5 cuts of its faces together."]}}